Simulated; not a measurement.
{"formula": "TiMo2Ge6", "space_group": "C222", "property": "relaxed structure and formation energy", "method": {"name": "r²SCAN", "program": "dft", "known_error": "On alloys and other crystals with few anions or none in our tests, it missed measured formation enthalpies by 0.05 eV per atom and volumes by 1.5% on average. Its competing phases and elements may have used any of our builds. Put on one zero, their energies agreed within 0.13 meV per atom in nine of ten, but about one magnetic run in fifty ended in another state."}, "notes": ["A learned potential took the relaxation's first steps, and DFT finished it. No distortion of lower symmetry was looked for, except any that an order of spins or orbitals brings, so the crystal may be unstable against one.", "The hull is built from a list of measured and predicted phases of these elements, in the same method. Most of those were relaxed by a learned potential and then loosely by DFT, which in a few left the potential's cell as it was.", "In our tests the cohesive energies of 22 transition metals missed by 0.4 eV per atom on average, and a compound carries its elements' errors in proportion.", "The states at the Fermi level are averaged over about 0.1 eV.", "A label such as Ge1 counts that element's sites, in the structure's order.", "The formation energy is relative to ω-Ti (lower in r²SCAN than its usual form), bcc Mo and diamond Ge.", "Our list of phases has no other structure of this formula, so none was compared."], "structure": {"cell": {"a": 4.897, "b": 8.425, "c": 6.66}, "sites": [["Ti", "2a", 0, 0, 0], ["Mo", "4k", 0.25, 0.25, 0.6699], ["Ge", "4g", 0, 0.3394, 0], ["Ge", "8l", 0.2512, 0.0846, 0.3331]], "relaxed_in": "r²SCAN", "before_relaxation": {"source": "a calculated one, made by putting other elements into a structure from the Materials Project or the Crystallography Open Database and relaxing it with the learned potential PET-OMat", "space_group": "C222", "cell": {"a": 4.927, "b": 8.515, "c": 6.703}, "sites": [["Ti", "2a", 0, 0, 0], ["Mo", "4k", 0.25, 0.25, 0.6665], ["Ge", "4g", 0, 0.3395, 0], ["Ge", "8l", 0.2483, 0.0838, 0.333]]}}, "values": {"formation_energy_eV_per_atom": -0.176, "energy_above_hull_meV_per_atom": 68, "cohesive_energy_eV_per_atom": 4.53, "band_gap_eV": 0.0, "states_at_fermi_level_per_eV_per_atom": 0.32, "unenhanced_sommerfeld_coefficient_mJ_per_K2_per_mol_of_atoms": 0.75, "density_g_per_cm3": 8.17, "volume_Å3_per_atom": 15.26, "magnetic_order": "none", "dimensions_of_bonding": 3, "is_polar": false, "nearest_neighbours_Å": {"Ge–Ge": 2.61, "Mo–Ge": 2.63, "Ti–Ge": 2.63}, "neighbours": {"Ti": "10 Ge (4 at 2.63, 4 at 2.80 and 2 at 2.86 Å) and 4 Mo at 3.28 Å", "Mo": "10 Ge at 2.63 to 2.82 Å, 2 Ti at 3.28 Å and 2 Mo at 3.33 Å", "Ge1": "5 Ge (2 at 2.61, 1 at 2.71 and 2 at 2.87 Å), 2 Mo at 2.63 Å and 3 Ti (2 at 2.80 and 1 at 2.86 Å)", "Ge2": "5 Ge at 2.61 to 2.84 Å, 1 Ti at 2.63 Å and 4 Mo (1 at 2.64, 1 at 2.81 and 2 at 2.82 Å)"}, "lowest_mixture_of_other_formulas": [{"formula": "MoGe2", "space_group": "Pnma", "share_of_atoms": 0.667, "formation_energy_eV_per_atom": -0.144, "structure_is_from": "the Materials Project"}, {"formula": "Ti5Ge4", "space_group": "Pnma", "share_of_atoms": 0.2, "formation_energy_eV_per_atom": -0.737, "structure_is_from": "the Materials Project"}, {"formula": "Ge", "share_of_atoms": 0.133}], "energy_above_that_mixture_meV_per_atom": 68}, "notes_on_the_results": {"notes": ["No lower state came from starting with parallel or opposed spins."]}, "run_times": {"relaxation_and_ground_state": ["The learned potential PET-MAD, first guess at the structure, which DFT may not use (9 atoms): 15 s on 4 vCPUs (AMD EPYC).", "r²SCAN single point, 9 runs (9 atoms): from 12 s (300 k-points, light settings) to 25 s (240 k-points, spin-polarised, light settings) on 4 vCPUs (AMD EPYC), summing to 2.7 min.", "r²SCAN single point, 5 runs (18 atoms, spin-polarised, light settings): from 16 s (120 k-points) to 23 s (150 k-points) on 16 vCPUs (AMD EPYC), summing to 99 s.", "r²SCAN relaxation (9 atoms, 288 k-points, 6 steps): 12 s on 16 vCPUs (AMD EPYC).", "r²SCAN single point with band energies (9 atoms, 320 k-points, bands at 270 k-points): 17 s on 16 vCPUs (AMD EPYC).", "Together these used 46 vCPU-minutes."]}}